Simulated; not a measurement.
{"formula": "Ba2RuIrGa6", "space_group": "Fm-3m", "property": "Mössbauer parameters", "of": {"nucleus": "99Ru"}, "method": {"name": "r²SCAN", "program": "dft", "known_error": "In our tests its isomer shifts missed 11 measured ones by 0.06 mm/s on average, of a range of 1.9."}, "notes": ["The parameters are for atoms at rest. Velocities are for the γ ray of 89.4 keV.", "The isomer shift is against Ru metal, from the density at the nucleus by a straight line that is fitted to the measured shifts of 11 sites. Four of those are complex ions, which we calculated in salts of our own choice.", "The values leave out spin–orbit coupling."], "values": {"sites": {"Ru": {"isomer_shift_mm_per_s": -0.31, "quadrupole_coupling_mm_per_s": 0}}}, "structure": {"cell": {"a": 9.675}, "sites": [["Ba", "8c", 0.25, 0.25, 0.25], ["Ru", "4a", 0, 0, 0], ["Ir", "4b", 0.5, 0.5, 0.5], ["Ga", "24e", 0.2486, 0, 0]], "relaxed_in": "r²SCAN", "starting_structure": "a calculated one from the Alexandria database"}, "ground_state": {"method": "r²SCAN", "program": "dft", "energy_above_hull_meV_per_atom": 16, "magnetic_order": "none"}, "notes_on_the_results": {"notes": ["By Löwdin's projections, Ru's d orbitals hold 7.54 electrons. These counts move charge from anions to cations, so they compare only between sites with like neighbours, and to about 0.03 electron."]}, "run_times": {"this_property": ["r²SCAN single point with electric field gradients (10 atoms, 12×12×12 k-mesh): 10 s on 16 vCPUs (AMD EPYC).", "r²SCAN single point with electric field gradients (10 atoms, 1,024 k-points): 18 s on 4 vCPUs (AMD EPYC).", "r²SCAN single point (10 atoms, 432 k-points): 13 s on 4 vCPUs (AMD EPYC).", "Together these used 4.7 vCPU-minutes."]}}